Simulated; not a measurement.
{"formula": "Ge3N4", "space_group": "P6_3/m", "property": "relaxed structure and ground state", "method": {"name": "vdW-DF3-opt2", "program": "VASP 6.6.1", "in_general": "The crystal is relaxed with density functional theory in VASP, a plane-wave PAW code, using vdW-DF3-opt2, a nonlocal van der Waals functional, with spin. DFT starts from a learned potential's guess (PET-MAD or PET-OMat) where that lies near the starting structure, and from the starting structure too where the guess goes far. A few collinear magnetic orders are tried wherever a moment survives, and the relaxation keeps the starting symmetry unless such an order lowers it. All this is at 0 K, for perfectly ordered crystals, without zero-point energy, spin–orbit coupling or a Hubbard U. VASP gives the energies, forces and stresses, and our own optimiser moves the atoms and the cell, with the stress corrected for the finite cutoff."}, "values": {"volume_Å3_per_atom": 12.52, "density_g_per_cm3": 5.19, "formation_energy_eV_per_atom": -0.147, "band_gap_eV": 1.96, "least_direct_gap_eV": 1.96, "magnetic_order": "none"}, "structure": {"cell": {"a": 8.085, "c": 3.097}, "sites": [["Ge", "6h", 0.1698, 0.4063, 0.25], ["N", "2c", "1/3", "2/3", 0.25], ["N", "6h", 0.3306, 0.3043, 0.25]], "relaxed_in": "vdW-DF3-opt2", "starting_structure": "a calculated one from the Materials Project", "before_relaxation": {"space_group": "P6_3/m", "cell": {"a": 8.051, "c": 3.084}, "sites": [["Ge", "6h", 0.1709, 0.4063, 0.25], ["N", "2c", "1/3", "2/3", 0.25], ["N", "6h", 0.3304, 0.3031, 0.25]]}}, "notes_on_the_results": {"notes": ["Relaxed Ge₃N₄: space group P6_3/m, 14 atoms in the primitive cell, 12.52 Å³ per atom, 5.19 g/cm³", "Neighbours: Ge has 4 N (1 at 1.84, 2 at 1.85 and 1 at 1.86 Å) [GeN₄ tetrahedron, angles 104 to 114°]. N1 has 3 Ge at 1.84 Å. N2 has 3 Ge (2 at 1.85 and 1 at 1.86 Å). The shortest Ge–Ge distance is 3.10 Å.", "Formation energy: −0.147 eV per atom, from Ge (space group Fd-3m) and N₂ molecules.", "Magnetism: no moments survive from a start with parallel spins.", "Band gap (vdW-DF3-opt2): 1.96 eV, direct, at Γ."]}, "run_times": {"this_calculation": ["VASP, vdW-DF3-opt2 single point, 2 runs (14 atoms): 61 s (54 k-points, spin-polarised, light settings) and 2.0 min (160 k-points) on 16 vCPUs (AMD EPYC).", "The learned potential PET-OMat, finite-difference Hessian to precondition DFT's relaxation (14 atoms): 15 s on 4 vCPUs (AMD EPYC).", "VASP, vdW-DF3-opt2 relaxation (14 atoms, 54 k-points, 3 steps): 1.7 min on 16 vCPUs (AMD EPYC).", "VASP, vdW-DF3-opt2 single point with band energies (14 atoms, 72 k-points, bands at 70 k-points): 2.9 min on 16 vCPUs (AMD EPYC).", "Together these used 2.0 vCPU-hours."]}}